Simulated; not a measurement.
{"formula": "RaSn2O2(OH)2", "space_group": "P2_1/m", "property": "relaxed structure and formation energy", "method": {"name": "r²SCAN+rVV10", "program": "dft", "known_error": "On layered crystals in our tests, it missed measured formation enthalpies by 0.08 eV per atom and volumes by 1.9% on average."}, "notes": ["A learned potential took the relaxation's first steps, and DFT finished it. No distortion of lower symmetry was looked for, except any that an order of spins or orbitals brings, so the crystal may be unstable against one.", "The values with spin–orbit coupling rest on a further run, with no atom moved. All the others leave it out.", "The hull is built from a list of measured and predicted phases of these elements, in the same method. Most of those were relaxed by a learned potential and then loosely by DFT, which in a few left the potential's cell as it was.", "The formation energy leaves out zero-point energy, which matters with so much hydrogen.", "A label such as Sn1 counts that element's sites, in the structure's order.", "The formation energy is relative to bcc Ra, grey Sn, O₂ molecules and H₂ molecules.", "Nearly all the compounds of Ra from which the hull is built are copies of like elements' compounds, so a missing competing phase is likelier than usual.", "Radium has no stable isotope, so this crystal is radioactive.", "The gap in r²SCAN+rVV10 is typically 20 to 30% too narrow, by our tests."], "values": {"formation_energy_eV_per_atom": -1.731, "energy_above_hull_meV_per_atom": 13, "cohesive_energy_eV_per_atom": 4.47, "band_gap_eV": 2.28, "gap_is_direct": false, "least_direct_gap_eV": 2.46, "density_g_per_cm3": 5.8, "volume_Å3_per_atom": 16.85, "magnetic_order": "none", "formation_energy_with_spin_orbit_eV_per_atom": -1.726, "band_gap_with_spin_orbit_eV": 2.28, "least_direct_gap_with_spin_orbit_eV": 2.46, "dimensions_of_bonding": 2, "is_polar": false, "nearest_neighbours_Å": {"O–H": 0.97, "Sn–O": 2.05, "Ra–O": 2.77}, "neighbours": {"Ra": "9 O (7 at 2.77 to 3.12 and 2 at 3.50 Å) [2 more O at 4.12 to 4.15 Å]", "Sn1 and Sn2": "3 O at 2.05 to 2.13 Å [SnO₃ trigonal pyramid]", "O1": "1 H at 0.98 Å, 1 Sn at 2.07 Å and 3 Ra (1 at 2.77 and 2 at 3.50 Å)", "O2": "1 H at 0.97 Å, 1 Sn at 2.13 Å and 2 Ra at 3.12 Å", "O3": "2 Sn at 2.05 and 2.07 Å (117° apart) and 2 Ra at 2.80 and 2.82 Å", "H1": "1 O at 0.98 Å, facing 1 O at 1.74 Å (O–H···O 169°)", "H2": "1 O at 0.97 Å"}, "shortest_distances_of_other_pairs_Å": {"Sn–Sn": 3.51, "Ra–Sn": 3.83}, "lowest_mixture_of_other_formulas": [{"formula": "RaSn(OH)6", "space_group": "P2_1/c", "share_of_atoms": 0.518, "formation_energy_eV_per_atom": -1.602, "structure_is_by_analogy": true}, {"formula": "RaSnO3", "space_group": "Pm-3m", "share_of_atoms": 0.37, "formation_energy_eV_per_atom": -2.467, "structure_is_by_analogy": true}, {"formula": "Sn", "share_of_atoms": 0.111}], "energy_above_that_mixture_meV_per_atom": 13}, "structure": {"cell": {"a": 7.313, "b": 5.781, "c": 7.625, "beta": 109.81}, "sites": [["Ra", "2e", 0.2027, 0.25, 0.4412], ["Sn", "2e", 0.0883, 0.25, 0.8952], ["Sn", "2e", 0.6527, 0.25, 0.1388], ["O", "2e", 0.5421, 0.25, 0.3555], ["O", "2e", 0.7953, 0.25, 0.7108], ["O", "4f", 0.1435, 0.5014, 0.7307], ["H", "2e", 0.6463, 0.25, 0.4776], ["H", "2e", 0.7086, 0.25, 0.7829]], "relaxed_in": "r²SCAN+rVV10", "before_relaxation": {"source": "a guess, made by putting other elements into another crystal's structure, with its cell estimated from like compounds, by learned potentials and a fit to DFT's volumes", "space_group": "P2_1", "cell": {"a": 7.266, "b": 5.831, "c": 7.65, "beta": 108.09}, "sites": [["Ra", "2a", 0.1912, 0, 0.435], ["Sn", "2a", 0.0879, 0.0004, 0.8995], ["Sn", "2a", 0.353, 0.4997, 0.8669], ["O", "2a", 0.151, 0.2501, 0.7343], ["O", "2a", 0.1515, 0.7496, 0.7351], ["O", "2a", 0.1974, 0.503, 0.299], ["O", "2a", 0.4671, 0.4998, 0.6483], ["H", "2a", 0.2929, 0.491, 0.2348], ["H", "2a", 0.3603, 0.5001, 0.5317]]}}, "notes_on_the_results": {"notes": ["The crystal's relaxation began in space group P2_1 with 18 atoms in the primitive cell, and ended within 0.03 Å of the higher symmetry of space group P2_1/m.", "Through its 9 O, Ra shares edges with 6 Ra and 6 Sn, and a corner with 1 Sn. Through its 3 O, Sn1 shares edges with 3 Ra, and corners with 2 Sn (Sn–O–Sn 117°). Through its 3 O, Sn2 shares edges with 3 Ra, and corners with 1 Ra and 2 Sn (Sn–O–Sn 117°).", "The strongest bonds, judged by their lengths, form layers, and the shortest contact between those is Sn–H at 2.88 Å. Between atoms other than H it is Sn–Sn at 3.74 Å.", "No other structure of this formula was found to lie lower.", "No moments survive from a start with parallel spins.", "The band gap is indirect, from Γ to a point near k = (0, 0.37, 0.49). The least direct gap lies at the zone-boundary point k = (0, 0, 0.5). Here k is in the reciprocal axes of the conventional cell."]}, "run_times": {"relaxation_and_ground_state": ["The learned potential PET-MAD, first guess at the structure, which DFT may not use (18 atoms): 14 s on 4 vCPUs (AMD EPYC).", "r²SCAN+rVV10 single point, 2 runs (18 atoms): 20 s (36 k-points, spin-polarised) and 36 s (120 k-points) on 16 vCPUs.", "r²SCAN+rVV10 single point (18 atoms, 24 k-points): 54 s on 4 vCPUs (Intel Xeon).", "r²SCAN+rVV10 relaxation (18 atoms, 36 k-points, 16 steps): 3.5 min on 16 vCPUs (Intel Xeon).", "r²SCAN+rVV10 single point with band energies, 3 runs (18 atoms, 36 k-points): from 17 s (bands at 17 k-points) to 33 s (bands at 93 k-points) on 16 vCPUs (Intel Xeon), summing to 74 s.", "r²SCAN+rVV10+SOC single point with band energies (18 atoms, 24 k-points, bands at 14 k-points): 66 s on 16 vCPUs (Intel Xeon).", "Together these used 1.9 vCPU-hours."]}}